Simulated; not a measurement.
{"formula": "Y2InAl", "space_group": "P4/mmm", "property": "electric field gradients and quadrupole couplings", "method": {"name": "r²SCAN", "program": "dft", "known_error": "In our tests on 74 crystals, 83 quadrupole couplings of various elements lay typically 10% from the measured ones, and within 25% four times in five, though small ones can be far off."}, "notes": ["The gradients are for atoms at rest. Vzz is the tensor's principal value of largest size. A coupling is the size of eQVzz/h, for the isotope's tabulated quadrupole moment Q (Stone, IAEA, INDC(NDS)-0833, 2021).", "Spin–orbit coupling is left out, which can move the gradients at and beside In. In our tests it moved some heavy elements' by next to nothing, and Bi's in Bi₂Se₃ by over half."], "caution": "Some of these results are doubtful; see the notes after them.", "structure": {"cell": {"a": 3.658, "c": 7.46}, "sites": [["Y", "2g", 0, 0, 0.2597], ["In", "1c", 0.5, 0.5, 0], ["Al", "1d", 0.5, 0.5, 0.5]], "relaxed_in": "r²SCAN", "starting_structure": "a calculated one from the Alexandria database"}, "values": {"sites": {"Y": {"Vzz_1e21_V_per_m2": 0.12, "asymmetry": 0.0}, "In": {"Vzz_1e21_V_per_m2": -0.37, "asymmetry": 0.0, "isotope": "115In", "quadrupole_coupling_size_MHz": 6.87, "highest_NQR_line_MHz": 1.14}, "Al": {"Vzz_1e21_V_per_m2": -0.13, "asymmetry": 0.0, "Vzz_axis": "along c", "isotope": "27Al", "quadrupole_coupling_size_MHz": 0.465, "highest_NQR_line_MHz": 0.14}}}, "ground_state": {"method": "r²SCAN", "program": "dft", "energy_above_hull_meV_per_atom": 75, "magnetic_order": "none"}, "notes_on_the_results": {"notes": ["By Löwdin's projections, Al's p orbital along the axis of Vzz holds 0.77 electrons, and the two across it 0.77 each on average. These counts move charge from anions to cations, so they compare only between sites with like neighbours, and to about 0.03 electron. In our tests an imbalance of under 0.2 electron followed the gradient poorly.", "At Y and In, a coarser mesh of k-points may change the gradient by up to a quarter, or by 0.04 × 10²¹ V/m² where it is small."]}, "run_times": {"this_property": ["r²SCAN single point with electric field gradients (4 atoms, 10,368 k-points): 13 s on 16 vCPUs (AMD EPYC).", "r²SCAN single point with electric field gradients (4 atoms, 3,872 k-points): 15 s on 4 vCPUs (AMD EPYC).", "r²SCAN single point (4 atoms, 2,028 k-points): 14 s on 4 vCPUs (AMD EPYC).", "Together these used 5.4 vCPU-minutes."]}}